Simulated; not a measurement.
{"film": "amorphous In–Ga–Zn oxide (In:Ga:Zn = 1:4:1)", "defect": "a proton", "series": "Protons in whole cells of amorphous In–Ga–Zn oxides, from film to film", "method": "Plane-wave PAW DFT in our DFT code, at the one k-point (¼, ¼, ¼) and at the film's own fixed lattice. r²SCAN found the structures, with the middle of a smooth cutoff at 330 eV in the searches and then at 540 eV. HSE06, DD-PBE0 and HISS are single points at those structures, at 510 eV. DD-PBE0 has 1/ε∞ = 0.294 of exact exchange, by the film's calculated ε∞, and HISS is a double range-separated hybrid. An even number of electrons was relaxed without spin, and then tested for a lower magnetic state in r²SCAN, but not in the hybrids. \"HSE06, relaxed\" has each structure converged again in HSE06. The search alone was at the k-point (½, ½, ½). A site is named by the metals about its O in the perfect film. The proton was relaxed from three starts on every O, and from more on the lower ones, with no anneal of the film. The hydride was relaxed in holes throughout the cell, and again about the lowest. A minimum or a hop wasn't kept if its atoms that move over 0.5 Å are 20 or more, and form a chain across the cell, and so join their own images. A glass can relax for good when it's disturbed. So at low or limiting minima the defect was undone and the film relaxed, and any gain of over 0.05 eV was added back there, and at each minimum that is nearer to that film than to the first. That test can miss a gain, so a low site may still owe some of its depth to one. It can also find a gain that a form hadn't taken, which puts that form too high. At −1, H was also searched throughout the cell as a hydroxyl beside two electrons that metals trap, mostly by drawing two metals together as the O between them made way. That search was at (¼, ¼, ¼), and passed over any form whose undoing left the glass itself lower. Each such form has its own correction for images. It had no hops, so how fast it arises is unknown. The table's energies are r²SCAN single points at 540 eV on the search's structures. An O's lowest minimum may also be one that the search for hops came upon, and the low sites were searched hardest. The cell's lowest were relaxed again at 540 eV. A linear fit of ours, of the hybrids' energies to interatomic distances, then picked any further minima of charge +1 that a hybrid might put under the lowest, and up to three of those were converged too. One was passed over if it lay in another relaxed film, or if its own or a neighbour's undoing showed a gain in r²SCAN, or by that fit one of over half its depth in a hybrid. No value is the fit's. A formation energy has the Fermi level at the same method's conduction edge, with the atoms at rest, counts O from ½O₂ and H from ½H₂, and has Kumagai and Oba's correction for a charge's images, as the mean over the cell's converged structures at that charge. The level is the Fermi level at which the lowest forms that were found at the two charges tie, wherever they lie in the cell. It's counted from that edge, so one in the gap is negative. Lengths, charges and harmonic wavenumbers are r²SCAN's. In, Ga and Zn count as bonded to O within 2.65, 2.35 and 2.5 Å, and to H within 2.45, 2.2 and 2.25. A bond to O is broken or made if it passes that by 0.15 Å on both sides.", "film's_making": "The film is modelled by 8 cubic, periodic and stoichiometric cells of 174 atoms, with no surface and no hydrogen of their own. A learned potential cooled each from a melt, at 10 K/ps from 1,900 to 700 K, at no pressure. r²SCAN relaxed the cells to zero pressure, though a cube keeps a shear stress of about 1 GPa, and aged them: it put a vacancy (neutral, and +2) or a proton at each O, or a hydride beside each metal atom, relaxed, undid that and relaxed again, and kept any form that was over 0.04 eV lower with no O–O or metal–metal bond. A wider search can still find lower ones. A sputtered or ALD film isn't made so, and its structure may differ.", "known_errors": "In six cells of different compositions, r²SCAN's search for the proton went on with more starts at every O and about 70% more hops, which lowered the lowest site in one, by 0.06 eV. An anneal by a learned potential, of 32 ps at up to 900 K, then led to a deeper site in two, by 0.12 and 0.18 eV (9 and 15% of the long-range barrier), or in all six, by up to 0.5, if changes that span the cell count. None of those cells was of lowered density. Some of a site's depth in a hybrid may be a gain of the film's that r²SCAN lacks. The remaining tests were of defects at single sites in such films. Forms in five compositions were relaxed again in cells eight times as large, in r²SCAN at the lower cutoff and with no new search. Some bare vacancies then gave their electrons to the band, and fell by 0.4 to 1.5 eV (30% of r²SCAN's gap or more), so the small cell can hold forms that a film wouldn't. They were all three neutral ones whose filled level lay within 0.3 eV of the conduction edge, three of 13 from there to 0.7, and seven of nine at +1 within 0.6, but none of 13 deeper forms. With electrons kept at the defect, 39 levels moved by 0.05 eV (root mean square; 4% of that gap), and 81 formation energies by 0.06, but 20 others, in which more than five atoms move over 0.5 Å, by 0.18 (15%). At the same structures, 16 r²SCAN levels differed in VASP by 0.04 eV, and 40 formation energies by 0.07 (root mean squares; 3 and 5% of the gap). From each method's conduction edge, 29 levels lay on average 0.57 eV higher in r²SCAN than in the RPA with G₀W₀'s edge, and 0.40 higher in HSE06 (19 and 14% of G₀W₀'s gap). DD-PBE0's and HISS's differed from the RPA's by 2 and 5% of it (root mean squares), though their gaps are 17% wider. Those tests were made before the hydroxyl was searched at −1. With about twice the starts its energy stayed within 0.05 eV at 17 of 24 sites, fell at six, by up to 0.3 eV (about 25% of r²SCAN's gap), and rose at one, by 0.4. A site then also starts from the whole cell's other minima, which lowered about one in eight, by a median of 0.3 eV and up to 1.2. Others may be missed by as much. In cells eight times as large, 20 forms with two electrons trapped beside one H were relaxed again too. Five of the nine whose filled level lay over r²SCAN's conduction edge or within 0.3 eV of it gave them to the band, but none of 11 deeper ones. With their electrons kept, their levels moved by 0.05 eV (root mean square; 3% of r²SCAN's gap). With the hydroxyl, 13 r²SCAN levels differed in VASP by 0.02 eV (2% of the gap), and 11 lay on average 0.57 eV over the RPA's, HSE06's 0.36 over, DD-PBE0's 0.04 under and HISS's 0.06 over (19, 12, 1 and 2% of G₀W₀'s gap). The correction for images puts its whole charge at the H, which by a model of two point charges lowers its level by about 0.02 eV.", "lab_check": "We found no measured thermodynamic level or formation energy of this defect in an amorphous film, so those and their trends with composition are unchecked. r²SCAN and HSE06 make H a shallow donor in crystalline ZnO, In₂O₃ and β-Ga₂O₃, as H or muonium is observed to be, while DD-PBE0 and HISS put its (+1/−1) level 0.3 eV under β-Ga₂O₃'s conduction edge. In dense amorphous InGaZnO₄ each method makes the lowest H⁺ stabler than the lowest H⁻ up to the conduction edge, in all eight cells, and in HSE06 no neutral atom was stable at any of 58 sites, as measured carriers and muons imply. A hydroxyl beside two trapped electrons, which was searched after that check, is stabler than the cell's lowest H⁺ at the edge in one of them in DD-PBE0 and HISS, and in none in r²SCAN or HSE06. With no bar set, H⁻'s filled level there (at the 50 or so sites where it stood out from the valence band) was on average 27% shallower in HSE06 than a measured state that grows with H but may be OH's, and 3 to 6% deeper in HISS and DD-PBE0. Five of hydrogen's harmonic wavenumbers in crystalline ZnO and In₂O₃ were 5.3% from measured ones in r²SCAN (root mean square, with the stretches' anharmonicity taken out), which just misses our bar of 5%. HSE06's gap of amorphous InGaZnO₄ is 21% under measured ones, and DD-PBE0's and HISS's are 8 to 9% over.", "cell": {"name": "cell 1", "atoms": "In12 Ga48 Zn12 O102", "side_Å": 12.91, "film's_density_g/cm³": 5.53, "defects_per_cm³": "5e+20"}, "table_in_r²SCAN": {"columns": "the O and its metals; and at its lowest minimum, H's distances to that O and to the next in Å, the furthest move of an atom of the film in Å, and the energy. Energies are in eV, over the table's lowest.", "rows": ["72 Ga3Zn 1.015 1.65 0.8 1.23", "73 Ga2Zn 0.983 2.16 0.2 1.29", "74 InGa2 1.000 1.83 1.6 0.87", "75 In2Ga 0.978 2.10 0.3 0.27", "76 InGa3 1.019 1.61 0.5 1.27", "77 Ga2Zn 1.002 1.69 1.0 0.36", "78 InGa2 0.976 2.56 0.4 0.81", "79 InGa2 1.041 1.52 0.9 1.12", "80 Ga2Zn 1.021 1.54 0.4 0.83", "81 Ga2Zn 0.978 2.28 0.3 1.21", "82 Ga2Zn 1.025 1.59 0.3 1.16", "83 InGa2 0.991 1.82 0.3 0.91", "84 InGa2 0.972 2.62 0.7 1.07", "85 Ga3Zn 0.975 2.21 0.6 1.34", "86 InGaZn2 0.980 1.96 1.6 0.49", "87 InGa2 0.986 1.96 0.3 0.72", "88 InGa3 0.978 1.94 0.6 0.96", "89 InGaZn 0.987 1.93 0.7 0.26", "90 InGaZn 0.970 2.45 0.9 0.29", "91 GaZn3 0.980 2.06 0.5 1.07", "92 Ga2Zn 0.976 1.95 1.1 1.06", "93 Ga2Zn 0.993 1.86 0.6 0.45", "95 Ga3 0.986 1.96 1.5 0.82", "96 InGa2 0.989 1.85 0.9 0.69", "97 InGaZn 0.981 2.06 0.7 1.01", "98 InGa2 0.973 2.08 1.5 0.37", "99 Ga3 0.991 1.67 0.8 1.07", "100 Ga3 1.015 1.56 0.8 1.19", "101 InGaZn 0.987 2.00 1.6 0.43", "102 Ga2Zn 1.025 1.60 1.1 1.01", "103 Ga3 1.056 1.44 0.5 1.13", "104 Ga2Zn 0.990 1.82 0.8 0.84", "105 Ga3 0.992 1.58 1.0 0.90", "106 Ga3 1.017 1.65 0.3 1.07", "107 InGa2 1.026 1.56 0.7 0.91", "108 InGa2 0.976 2.07 0.5 0.98", "109 Ga2Zn 0.990 1.80 0.3 0.22", "110 InGa2 0.978 2.00 1.1 0.38", "111 InGa2 0.980 1.90 0.8 0.86", "112 InGaZn2 0.980 1.83 1.6 0.48", "113 InGa2 0.978 2.16 0.7 1.19", "114 In2GaZn 1.011 1.61 0.9 0.87", "115 In2Ga2 1.036 1.47 0.5 0.60", "116 Ga3 1.023 1.55 1.4 0.77", "117 In2Zn 1.005 1.70 0.6 0.60", "118 Ga2Zn 0.969 2.42 1.8 0.51", "119 Ga2Zn 0.979 2.17 0.6 0.83", "120 Ga4 0.980 1.99 0.9 1.36", "121 InGa2Zn 0.974 2.16 1.4 0.91", "122 InGa2Zn 0.971 2.33 0.5 1.43", "123 InGa2 0.986 1.63 1.6 0.00", "124 InGa2 0.978 1.94 0.7 0.91", "125 Ga2Zn 1.016 1.56 0.7 0.87", "126 Ga2Zn 0.996 1.62 0.9 0.37", "127 InGa2 0.977 2.10 0.2 0.55", "128 Ga3Zn 0.982 1.91 0.7 1.34", "129 InGa2Zn 1.018 1.60 0.5 1.00", "130 In2Ga 0.996 1.73 1.0 0.86", "131 InGaZn 0.980 1.85 0.5 1.00", "132 InGa3 1.014 1.71 0.3 0.89", "133 Ga2Zn 0.977 2.29 0.3 1.35", "134 InGa2 0.995 1.78 0.4 1.39", "135 InGaZn 0.977 1.91 1.5 0.56", "136 Ga2Zn 0.974 2.28 1.1 0.31", "137 Ga3 0.973 2.35 0.2 1.02", "138 InGa2 0.968 2.33 0.7 0.08", "139 InGa2 0.992 1.76 1.1 0.59", "140 InGa2 0.975 2.07 0.7 0.64", "141 Ga3 0.980 2.09 0.6 1.51", "142 InGaZn2 0.995 1.88 1.6 0.44", "143 In2Ga 1.015 1.58 0.8 0.57", "144 Ga3 0.969 2.55 0.4 0.52", "145 InGa2 0.978 1.85 0.9 0.56", "146 Ga2Zn 1.018 1.57 1.8 0.39", "147 InGa2 1.025 1.50 1.7 0.04", "148 InGa2 0.968 2.57 0.2 0.54", "149 InGa2 0.967 2.39 1.1 0.38", "150 Ga3 1.005 1.62 0.6 0.71", "151 Ga3 1.003 1.74 0.5 0.99", "152 InGa2Zn 0.978 2.05 0.8 0.76", "153 Ga3 0.988 1.87 0.5 0.67", "154 Ga3 0.969 2.09 0.7 0.48", "155 InGaZn 0.998 1.80 0.3 0.31", "156 GaZn2 0.977 2.42 0.7 0.73", "157 In2Ga2 0.983 1.87 0.5 0.95", "158 InGa2 1.021 1.65 0.6 0.64", "159 InGa2 0.974 2.09 0.8 0.56", "160 Ga3 0.969 2.29 0.6 0.46", "161 Ga2Zn 0.971 2.41 0.2 0.91", "162 Ga3Zn 1.064 1.41 0.5 1.17", "163 Ga3 0.982 1.93 0.2 0.29", "164 InGa2 0.985 2.10 0.3 1.02", "165 Ga3Zn 0.970 2.15 1.1 1.70", "166 In2Ga 1.002 1.70 0.9 0.84", "168 Ga2Zn 0.979 1.91 0.8 0.38", "169 Ga3 0.971 2.25 0.4 0.79", "170 Ga2Zn2 0.975 1.83 0.8 0.85", "171 In2GaZn 0.969 2.10 1.0 0.46", "172 InGa2 1.013 1.54 1.6 0.52", "173 Ga3 0.976 2.07 0.3 0.19"], "mean_eV": 0.77, "standard_deviation_eV": 0.36, "mean_by_metals_eV": {"InGaZn2": "0.47 at 3 sites", "InGaZn": "0.55 at 7 sites", "In2Ga": "0.63 at 4 sites", "InGa2": "0.69 at 28 sites", "Ga2Zn": "0.75 at 19 sites", "Ga3": "0.81 at 18 sites", "InGa2Zn": "1.03 at 4 sites", "InGa3": "1.04 at 3 sites", "Ga3Zn": "1.36 at 5 sites"}}, "O_on_which_no_minimum_was_kept": {"In2Ga2": 1, "Ga3": 1}, "cell's_gap_eV": {"r²SCAN": 2.08, "HSE06": 3.2, "DD-PBE0": 4.34, "HISS": 4.18, "HSE06, relaxed": 3.25}, "lowest_at_charge_+1": [{"site": "O 123 (InGa2)", "its_metals_in_the_perfect_film_(and_how_many_O_each_has)": "Ga at 1.96 Å (5 O), Ga at 1.96 Å (5 O), In at 2.22 Å (5 O)", "hydrogen_is": "a hydroxyl", "hydrogen": [{"nearest_O_Å": 0.986, "next_O_Å": 1.63, "between_those_O_Å": 2.61, "nearest_O's_metals": "Ga at 1.95 Å (5 O), In at 2.10 Å (5 O)", "Bader_charge_e": 0.62}], "H's_wavenumbers_cm⁻¹": [3253, 1235, 820], "film's_change": {"furthest_move": "Zn by 1.56 Å", "move_over_0.5_Å": "3 Zn, 4 O, 1 Ga and 1 In", "bonds_broken": "2 Ga–O and 5 Zn–O", "bonds_made": "1 In–O and 4 Zn–O"}, "atoms_within_3.5_Å_xyz": "H 0.00 0.00 0.00; O 0.22 -0.83 0.48; O -0.22 1.44 -0.74; Ga 1.94 -0.52 1.35; O 1.77 1.39 1.13; Ga -1.55 2.04 0.45; In -1.34 -2.23 0.35; Ga 1.38 2.39 -0.40; Ga -0.51 1.06 -2.59; O -2.78 0.65 0.49; O 0.84 -0.19 -2.82; Ga 2.41 -0.12 -1.77; O 2.90 -0.94 -0.22; O -0.81 2.09 2.08; O -1.27 -2.45 -1.82", "formation_energy_eV": {"r²SCAN": -0.76, "HSE06": -0.64, "DD-PBE0": -0.18, "HISS": -0.41, "HSE06, relaxed": -0.6}}, {"site": "O 147 (InGa2)", "its_metals_in_the_perfect_film_(and_how_many_O_each_has)": "Ga at 1.87 Å (5 O), Ga at 1.92 Å (5 O), In at 2.02 Å (5 O)", "hydrogen_is": "a hydroxyl", "hydrogen": [{"nearest_O_Å": 1.024, "next_O_Å": 1.5, "between_those_O_Å": 2.52, "nearest_O's_metals": "Ga at 1.89 Å (6 O), In at 2.10 Å (6 O)", "Bader_charge_e": 0.64}], "H's_wavenumbers_cm⁻¹": [2546, 1395, 908], "film's_change": {"furthest_move": "In by 1.70 Å", "move_over_0.5_Å": "2 In, 5 O and 1 Ga", "bonds_broken": "3 In–O, 2 Ga–O and 3 Zn–O", "bonds_made": "4 In–O, 3 Ga–O and 1 Zn–O"}, "atoms_within_3.5_Å_xyz": "H 0.00 0.00 0.00; O 0.97 0.21 0.25; O -1.42 -0.36 -0.31; Ga 2.10 0.67 -1.19; In 1.12 0.23 2.35; O -1.12 0.41 2.40; In -1.22 -0.72 -2.31; Ga -2.41 -0.37 1.19; O 0.94 0.00 -2.66; Zn -1.60 2.22 1.43; O -0.85 3.01 -0.18; O -0.16 -2.54 -2.03; O 0.69 2.46 2.03; O 2.70 -1.41 -1.27; O 1.22 -3.02 0.54; O 1.73 2.60 -1.21", "formation_energy_eV": {"r²SCAN": -0.72, "HSE06": -0.36, "DD-PBE0": 0.18, "HISS": 0.17, "HSE06, relaxed": -0.3}}, {"site": "O 147 (InGa2)", "its_metals_in_the_perfect_film_(and_how_many_O_each_has)": "Ga at 1.87 Å (5 O), Ga at 1.92 Å (5 O), In at 2.02 Å (5 O)", "hydrogen_is": "a hydroxyl", "hydrogen": [{"nearest_O_Å": 1.025, "next_O_Å": 1.5, "between_those_O_Å": 2.52, "nearest_O's_metals": "Ga at 1.89 Å (6 O), In at 2.10 Å (6 O)", "Bader_charge_e": 0.64}], "H's_wavenumbers_cm⁻¹": [2535, 1397, 913], "film's_change": {"furthest_move": "In by 1.71 Å", "move_over_0.5_Å": "2 In, 5 O and 1 Ga", "bonds_broken": "3 In–O, 2 Ga–O and 2 Zn–O", "bonds_made": "4 In–O and 2 Ga–O"}, "atoms_within_3.5_Å_xyz": "H 0.00 0.00 0.00; O 0.97 0.20 0.25; O -1.42 -0.33 -0.32; Ga 2.10 0.66 -1.19; In 1.12 0.24 2.35; O -1.12 0.42 2.38; Ga -2.42 -0.35 1.18; In -1.22 -0.70 -2.33; O 0.93 0.03 -2.67; Zn -1.60 2.25 1.41; O -0.86 3.07 -0.19; O -0.16 -2.52 -2.05; O 0.67 2.48 2.01; O 1.21 -3.00 0.52; O 2.69 -1.40 -1.29; O 1.73 2.58 -1.17", "formation_energy_eV": {"r²SCAN": -0.72, "HSE06": -0.36, "DD-PBE0": 0.16, "HISS": 0.13, "HSE06, relaxed": -0.31}}, {"site": "O 147 (InGa2)", "its_metals_in_the_perfect_film_(and_how_many_O_each_has)": "Ga at 1.87 Å (5 O), Ga at 1.92 Å (5 O), In at 2.02 Å (5 O)", "hydrogen_is": "a hydroxyl", "hydrogen": [{"nearest_O_Å": 1.035, "next_O_Å": 1.46, "between_those_O_Å": 2.49, "nearest_O's_metals": "Ga at 1.88 Å (6 O), In at 2.11 Å (6 O)", "Bader_charge_e": 0.64}], "H's_wavenumbers_cm⁻¹": [2371, 1426, 941], "film's_change": {"furthest_move": "In by 1.66 Å", "move_over_0.5_Å": "2 In, 5 O, 1 Zn and 1 Ga", "bonds_broken": "3 In–O, 2 Ga–O and 3 Zn–O", "bonds_made": "4 In–O, 2 Ga–O and 1 Zn–O"}, "atoms_within_3.5_Å_xyz": "H 0.00 0.00 0.00; O 0.95 0.32 0.26; O -1.35 -0.47 -0.30; Ga 2.05 0.76 -1.20; In 1.09 0.23 2.36; Ga -2.33 -0.33 1.21; O -1.06 0.30 2.48; In -1.24 -0.64 -2.33; O 0.90 0.09 -2.67; Zn -1.53 2.37 1.39; O 1.17 -2.93 0.53; O 2.66 -1.34 -1.28; O -0.19 -2.48 -2.08; O 0.51 2.58 1.95; O -0.89 3.26 -0.24; O 1.69 2.69 -1.22", "formation_energy_eV": {"r²SCAN": -0.65, "HSE06": -0.35, "DD-PBE0": 0.16, "HISS": 0.11, "HSE06, relaxed": -0.31}}], "lowest_H⁻_at_charge_−1,_from_171_starts": [{"hydrogen_is": "H on metal", "hydrogen": [{"nearest_O_Å": 2.514, "its_metals": "Ga at 1.57 Å (4 O)", "Bader_charge_e": -0.44}], "H's_wavenumbers_cm⁻¹": [1886, 825, 653], "film's_change": {"furthest_move": "O by 0.53 Å", "move_over_0.5_Å": "1 O", "bonds_broken": "1 Ga–O"}, "atoms_within_3.5_Å_xyz": "H 0.00 0.00 0.00; Ga 0.89 1.20 -0.45; Zn -1.61 -0.90 1.69; O 2.30 -1.01 0.06; O -2.61 -0.13 0.15; O -0.50 -2.33 1.22; Ga 1.10 -2.42 0.29; O -0.49 2.61 -0.53; O 0.53 1.13 -2.43; O -1.23 0.95 2.31; O 1.55 2.05 1.17; In -2.05 1.91 0.53; O 0.46 -2.85 -1.49; O 2.64 1.45 -1.29; In 0.72 1.29 2.98; Ga -2.89 -0.88 -1.50", "formation_energy_eV": {"r²SCAN": 0.18, "HSE06": -0.04, "DD-PBE0": -0.57, "HISS": -0.58, "HSE06, relaxed": -0.08}}, {"hydrogen_is": "H on metal", "hydrogen": [{"nearest_O_Å": 2.377, "its_metals": "Zn at 1.58 Å (4 O), Ga at 1.79 Å (4 O)", "Bader_charge_e": -0.43}], "H's_wavenumbers_cm⁻¹": [1755, 999, 757], "film's_change": {"furthest_move": "O by 0.81 Å", "move_over_0.5_Å": "1 O and 1 Zn", "bonds_broken": "1 In–O and 2 Zn–O", "bonds_made": "1 Zn–O"}, "atoms_within_3.5_Å_xyz": "H 0.00 0.00 0.00; Zn 0.34 0.77 -1.34; Ga -0.20 0.93 1.52; O -2.06 0.96 0.70; O 0.76 -0.49 2.25; O 2.19 -0.71 -1.40; Ga -2.48 -0.88 0.58; O 1.11 2.23 1.07; O -1.38 -2.04 1.44; O -0.42 -0.10 -2.90; O -0.59 2.81 -1.17; O 1.79 2.00 -1.76; Ga 2.99 -1.59 0.03; O -2.89 -1.37 -1.24; Ga -2.26 2.57 -0.30; O -0.10 -2.71 -2.15; Ga 1.33 -1.67 -2.77", "formation_energy_eV": {"r²SCAN": 0.62, "HSE06": 0.46, "DD-PBE0": -0.02, "HISS": 0.07, "HSE06, relaxed": 0.41}}], "level_(+1/−1)_with_H⁻_alone_at_−1,_from_the_conduction_edge_eV": {"r²SCAN": 0.47, "HSE06": 0.3, "DD-PBE0": -0.2, "HISS": -0.09, "HSE06, relaxed": 0.26}, "methods_agree_on_its_sign": false, "lowest_hydroxyls_beside_two_trapped_electrons_at_charge_−1,_from_386_starts": [{"hydrogen_is": "a hydroxyl", "hydrogen": [{"nearest_O_Å": 0.991, "next_O_Å": 1.68, "between_those_O_Å": 2.63, "nearest_O's_metals": "Ga at 1.92 Å (5 O), Ga at 2.04 Å (5 O), In at 2.55 Å (6 O)", "Bader_charge_e": 0.62}], "trapped_electrons": {"of_the_highest_filled_level": "In with 3 O has 27% (and gains 0.82 e), In with 5 O has 14% (and gains 0.36 e)", "closest_of_those_metals": "In–In at 2.82 Å, against 3.45 in the perfect film"}, "H's_wavenumbers_cm⁻¹": [3161, 1152, 958], "film's_change": {"furthest_move": "O by 2.65 Å", "move_over_0.5_Å": "10 O, 3 Zn, 2 Ga and 2 In", "bonds_broken": "4 In–O, 2 Ga–O and 4 Zn–O", "bonds_made": "1 In–O, 3 Ga–O and 6 Zn–O"}, "atoms_within_3.5_Å_xyz": "H 0.00 0.00 0.00; O -0.81 -0.11 -0.55; O 1.11 0.77 1.00; Ga -0.40 1.44 1.90; Ga -0.80 -1.75 -1.55; In 2.17 1.05 -0.96; O 0.54 -2.54 -0.31; Ga -2.11 1.44 -0.79; O -1.30 2.42 0.59; O -1.36 0.03 2.52; In -2.43 -1.19 1.10; Ga 2.29 -0.03 2.22; O 0.91 2.72 -1.75; O -3.39 0.30 -0.11; O 1.40 -1.52 2.75; O -2.02 -2.77 -0.53", "formation_energy_eV": {"r²SCAN": 0.33, "HSE06": 0.01, "DD-PBE0": -0.45, "HISS": -0.23, "HSE06, relaxed": -0.03}, "notes": ["It came from the search at a single site, whose runs are in that one's record.", "The film doesn't go back once this form is undone, but in r²SCAN stays 1.38 eV over where it began, which could hide a gain of its own."]}, {"hydrogen_is": "a hydroxyl", "hydrogen": [{"nearest_O_Å": 1.012, "next_O_Å": 1.55, "between_those_O_Å": 2.53, "nearest_O's_metals": "Ga at 1.87 Å (6 O), In at 2.12 Å (4 O)", "Bader_charge_e": 0.63}], "trapped_electrons": {"of_the_highest_filled_level": "Ga with 4 O has 25% (and gains 0.76 e), In with 4 O has 13% (and gains 0.37 e)", "closest_of_those_metals": "Ga–In at 2.72 Å, against 3.41 in the perfect film"}, "H's_wavenumbers_cm⁻¹": [2784, 1282, 945], "film's_change": {"furthest_move": "O by 1.37 Å", "move_over_0.5_Å": "2 O and 1 In", "bonds_broken": "1 In–O, 2 Ga–O and 1 Zn–O", "bonds_made": "1 Ga–O"}, "atoms_within_3.5_Å_xyz": "H 0.00 0.00 0.00; O 0.95 0.08 0.33; O -1.41 -0.57 -0.29; Ga 2.16 0.30 -1.09; In 0.88 -1.57 1.65; O -0.86 -0.45 2.51; Ga -2.25 -0.75 1.30; In -1.20 -1.03 -2.25; O 0.95 -0.27 -2.58; Zn -1.55 2.03 1.48; O 1.77 2.25 -1.06; O -0.89 2.92 -0.17; O 0.30 2.37 2.08; Ga 0.88 3.15 0.52; O -0.11 -2.83 -1.83; O 2.73 -1.70 -1.27", "formation_energy_eV": {"r²SCAN": 0.46, "HSE06": 0.22, "DD-PBE0": -0.24, "HISS": -0.09, "HSE06, relaxed": 0.19}}, {"hydrogen_is": "a hydroxyl", "hydrogen": [{"nearest_O_Å": 0.969, "next_O_Å": 2.34, "between_those_O_Å": 3.14, "nearest_O's_metals": "Ga at 1.92 Å (5 O), Ga at 2.02 Å (4 O)", "Bader_charge_e": 0.58}], "trapped_electrons": {"of_the_highest_filled_level": "In with 4 O has 22% (and gains 0.65 e), Ga with 4 O has 18% (and gains 0.43 e)", "closest_of_those_metals": "In–Ga at 2.66 Å, against 3.21 in the perfect film"}, "H's_wavenumbers_cm⁻¹": [3688, 945, 620], "film's_change": {"furthest_move": "O by 1.17 Å", "move_over_0.5_Å": "2 O and 1 Zn", "bonds_broken": "4 In–O and 1 Zn–O", "bonds_made": "1 Zn–O"}, "atoms_within_3.5_Å_xyz": "H 0.00 0.00 0.00; O 0.78 -0.53 0.24; O -0.62 2.24 -0.28; O -0.03 -0.40 -2.31; Ga 1.47 -1.18 -1.43; Ga 1.88 0.40 1.66; O 0.18 0.69 2.53; Ga 1.16 2.60 -0.69; O 2.19 2.00 0.72; O 2.38 0.51 -1.90; In -1.17 2.15 1.90; O -2.76 1.20 0.85; O 0.10 -3.02 -0.83; Ga -1.10 -3.01 0.59; O -0.90 -2.20 2.24; Ga -2.27 2.09 -1.14; O -2.75 0.40 -1.80; Ga 0.89 0.95 -3.19", "formation_energy_eV": {"r²SCAN": 0.46, "HSE06": 0.21, "DD-PBE0": -0.22, "HISS": 0.01, "HSE06, relaxed": 0.17}}, {"hydrogen_is": "a hydroxyl", "hydrogen": [{"nearest_O_Å": 0.984, "next_O_Å": 1.87, "between_those_O_Å": 2.83, "nearest_O's_metals": "Ga at 1.86 Å (4 O), Zn at 1.99 Å (4 O)", "Bader_charge_e": 0.63}], "trapped_electrons": {"of_the_highest_filled_level": "In with 4 O has 27% (and gains 0.76 e), Zn with 3 O has 16% (and gains 0.29 e)", "closest_of_those_metals": "In–Zn at 2.62 Å, against 3.72 in the perfect film"}, "H's_wavenumbers_cm⁻¹": [3348, 1138, 753], "film's_change": {"furthest_move": "Zn by 0.81 Å", "move_over_0.5_Å": "1 Zn and 2 O", "bonds_broken": "1 Zn–O", "bonds_made": "1 Ga–O"}, "atoms_within_3.5_Å_xyz": "H 0.00 0.00 0.00; O 0.23 -0.91 0.31; O -0.53 1.80 -0.06; Ga 1.78 -1.51 -0.52; Zn -1.39 -1.99 0.70; Zn -1.25 1.36 1.74; O 2.30 1.27 -0.18; O -0.31 -0.40 -2.76; Ga 1.10 2.57 0.26; In 0.43 -0.23 2.98; O -2.58 -1.13 -1.21; Ga -2.08 0.15 -2.51; O 2.43 -0.78 -2.06; O -2.95 0.59 1.31; O -1.59 -1.55 2.59; O 1.08 -3.03 -1.31", "formation_energy_eV": {"r²SCAN": 0.44, "HSE06": 0.16, "DD-PBE0": -0.31, "HISS": -0.11, "HSE06, relaxed": 0.09}, "notes": ["Here, in r²SCAN, the highest filled level lies over the conduction edge or within 0.3 eV of it, so in a larger cell the band may take its electrons."]}], "that_level_with_the_lower_of_H⁻_and_a_hydroxyl_beside_two_trapped_electrons_eV": {"r²SCAN": 0.47, "HSE06": 0.3, "DD-PBE0": -0.2, "HISS": -0.09, "HSE06, relaxed": 0.26}, "methods_agree_on_that_one's_sign": false, "notes": ["The defect was undone at 81 minima of charge +1, and the film gained under 0.05 eV at each."], "run_times": ["rough r²SCAN relaxations of a search, in our DFT code, 79 runs (174 to 175 atoms): 8 to 52 s each on one H200.", "rough r²SCAN relaxations of a search, in our DFT code, 2 runs (175 atoms): 31 to 35 s each on one H100.", "r²SCAN single points at the search's sites, with the search for lower states, in our DFT code, 5 runs (175 atoms): 17 to 83 s each on one H200.", "r²SCAN relaxation and single point, in our DFT code, 11 runs (175 atoms): 12 to 14 s each on one H200.", "single points in HSE06, DD-PBE0, HISS, with the search for lower states, in our DFT code, 23 runs (174 to 175 atoms): 37 to 51 s each on one H200.", "HSE06 relaxation and single point, in our DFT code, 12 runs (174 to 175 atoms): 20 to 23 s each on one H200.", "r²SCAN relaxation and single point, in our DFT code (174 atoms): 13 s on one H100.", "single points in r²SCAN, HSE06, DD-PBE0, HISS, with the search for lower states, in our DFT code (174 atoms): 117 s on one H200.", "single points in HSE06, with the search for lower states, in our DFT code (174 atoms): 35 s on one H200.", "single points in HSE06, DD-PBE0, HISS, with the search for lower states, in our DFT code, 5 runs (175 atoms): 40 to 57 s each on one H100.", "the whole cell's rough r²SCAN force constants, by finite differences, in our DFT code, 21 runs (175 atoms): 120 to 165 s each on one H200.", "r²SCAN saddle search and single point, in our DFT code, 11 runs (175 atoms): 13 to 22 s each on one H200.", "HSE06 saddle search and single point, in our DFT code, 12 runs (175 atoms): 26 to 30 s each on one H200.", "r²SCAN saddle search and single point, in our DFT code (175 atoms): 14 s on one H100.", "the molecule H₂ in each method, in our DFT code (2 atoms): 68 s on one H200.", "r²SCAN saddle search and single point, in our DFT code (175 atoms): 208 s on 8 vCPUs (AMD EPYC).", "HSE06 saddle search and single point, in our DFT code (175 atoms): 32 s on one H100.", "the whole cell's rough r²SCAN force constants, by finite differences, in our DFT code (175 atoms): 151 s on one H100.", "r²SCAN force constants by finite differences, in our DFT code, 10 runs (175 atoms): 10 to 15 s each on one H200.", "r²SCAN force constants by finite differences, in our DFT code (175 atoms): 11 s on one H100.", "rough r²SCAN relaxations of a search, in our DFT code, 102 runs (174 to 175 atoms): 121 to 2,679 s each on 4 vCPUs (AMD EPYC, Intel Xeon).", "r²SCAN relaxation and single point, in our DFT code, 3 runs (175 atoms): 265 to 658 s each on 8 vCPUs (Intel Xeon).", "HSE06 relaxation and single point, in our DFT code, 3 runs (175 atoms): 26 to 31 s each on one H100.", "r²SCAN force constants by finite differences, in our DFT code, 3 runs (175 atoms): 323 to 1,058 s each on 8 vCPUs (AMD EPYC, Intel Xeon)."]}